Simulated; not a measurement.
{"material": "amorphous Al₆₂Hf₂₄Sc₁₄ oxide", "nominal_atomic_percent": {"Al": 23.66, "Hf": 9.16, "O": 61.83, "Sc": 5.34}, "how_its_cells_were_made": "The learned potential PET-MAD-S 1.6 cooled 6 melts of about 99 atoms (starting temperature 3700 to 4200 K) at 82 to 93 K/ps, with its pressure corrected to DFT's, to 45% of their starting temperature, and then to 300 K in a few ps. VASP, in r²SCAN+rVV10 without spin, then relaxed each glass's atoms and volume at 0 K. Springs kept the hot anions from pairing. So fast a quench leaves more disorder than a real glass has, and the composition may really crystallise or unmix.", "cells": 6, "density": {"method": "The volume that VASP's r²SCAN+rVV10 gave after the learned potential's quench.", "known_error": "It was 4% from the measured density (root mean square) in 45 oxide glasses and dense films.", "g_per_cm3": 5.12}, "thermal_conductivity": {"method": "Calculated by the harmonic theory of Allen and Feldman, in r²SCAN+rVV10 without spin, by our plane-wave PAW DFT code. That relaxed each cell's atoms again at its volume, to 0.003 eV/Å, and found its force constants by perturbation theory, at 500 eV and Γ. They were interpolated to 4×4×4 wavevectors, with the long-ranged forces of the Born charges. A mode's diffusivity sums its couplings to the others by the heat flux, and we gave that sum's delta function a Gaussian's standard deviation of 1.3 to 1.4 meV, which is four spacings of the lower half of the modes. The modes have Bose–Einstein statistics, and the structure is frozen at every temperature. Anharmonicity, the long free paths of sound waves, any electrons' heat and a film's interfaces are left out.", "known_error": "It usually reads low, and it failed its check on films. For about 55 bulk oxide glasses at room temperature, it gave a median 0.8 of the measured value, and 0.65 to 1.1 for eight in ten. About a quarter of those were measured as diffusivities, which we multiplied by our own heat capacities. For 19 oxide and nitride films the median was 0.8 too, but that range was 0.5 to 1.6, and it predicted the changes between one laboratory's films no better than assuming none. In–Zn and In–Ga–Zn oxides read 0.45 to 0.75, and no oxide of Hf or Zr could be checked. Other temperatures are nearly unchecked, and the cold values can be much lower still, as Si₃N₄'s was at 100 K.", "numerical_tests": "In tests on three to fourteen oxide cells each, other k-points, a higher cutoff or HSE06 moved the value at 300 K by under 2%. Twice the atoms moved Al₂O₃'s by 2%, and SiO₂'s by −1 ± 8%. VASP's force constants, with our own sum, agreed within 3% in two cells.", "at_300_k_w_per_m_k": 1.07, "its_standard_error_over_the_cells": 0.02, "by_cell_at_300_k_w_per_m_k": {"1": 1.03, "2": 1.13, "3": 1.08, "4": 1.08, "5": 1.07, "6": 1.01}, "thermal_diffusivity_at_300_k_mm2_per_s": 0.426, "by_temperature_w_per_m_k": {"100 K": 0.424, "150 K": 0.654, "200 K": 0.834, "250 K": 0.968, "300 K": 1.07, "400 K": 1.19, "500 K": 1.27, "600 K": 1.31}}, "minimum_thermal_conductivity": {"method": "Cahill and Pohl's formula, for comparison, with the speeds of sound from Voigt's averages of VASP's r²SCAN+rVV10 elastic constants. For those a learned potential proposed how the ions follow a strain.", "known_error": "For about 75 oxides and nitrides, the value at 300 K was a median 1.0 times the measured one, and 0.7 to 1.6 for eight in ten. Such cells' Young's moduli average about a fifth under the measured ones, so the speeds are probably a tenth low.", "longitudinal_and_transverse_speeds_km_per_s": [6.14, 3.31], "at_300_k_w_per_m_k": 1.2, "at_high_temperature_w_per_m_k": 1.4}, "thermodynamics": {"method": "Our harmonic sums over the same r²SCAN+rVV10 modes of our DFT code, at constant volume.", "known_error": "They weren't checked against measurements. They leave out anharmonicity, expansion, the glass transition and the configurational entropy.", "heat_capacity_j_per_g_k": {"100 K": 0.164, "150 K": 0.27, "200 K": 0.361, "250 K": 0.434, "300 K": 0.49, "400 K": 0.565, "500 K": 0.61, "600 K": 0.638}, "vibrational_entropy_at_300_k_j_per_k_and_mole_of_atoms": 15.7, "zero_point_energy_mev_per_atom": 81.9}, "vibrations": {"method": "Our sums over the same harmonic r²SCAN+rVV10 modes and Allen–Feldman diffusivities of our DFT code, with the cells pooled. A participation ratio is 1 where all atoms share a mode's energy equally.", "known_error": "They weren't checked against measurements. In four cells of various glasses, VASP's wavenumbers agreed within about 5 cm⁻¹ (root mean square). So small a cell describes the lowest band poorly, and overstates a localised mode's participation ratio.", "columns": ["per cent of the modes", "their mean diffusivity in mm²/s", "per cent of the conductivity at 300 K", "their mean participation ratio at Γ", "per cent of the infrared intensity at Γ, by the Born charges of every cell"], "by_wavenumber_per_cm": {"0 to 100": [5.0, 0.701, 11.9, 0.15, 0.6], "100 to 200": [13.1, 0.463, 19.7, 0.31, 3.7], "200 to 300": [15.1, 0.476, 21.8, 0.45, 9.0], "300 to 400": [14.4, 0.438, 17.2, 0.46, 12.8], "400 to 500": [13.4, 0.384, 12.1, 0.42, 17.3], "500 to 600": [11.7, 0.338, 7.8, 0.37, 18.4], "600 to 700": [10.0, 0.283, 4.6, 0.33, 17.1], "700 to 800": [9.1, 0.249, 2.9, 0.26, 11.9], "800 to 900": [6.7, 0.256, 1.7, 0.2, 7.1], "900 to 1000": [1.6, 0.193, 0.2, 0.07, 1.8], "1000 to 1100": [0.1, 0.033, 0.0, 0.02, 0.3]}}, "dielectric_response": {"method": "Perturbation theory in r²SCAN+rVV10 by our DFT code, on a shifted 2×2×2 mesh, with the ions' part from the harmonic modes at Γ. One soft mode can dominate that part in a cell, so these are medians over every cell.", "known_error": "These weren't themselves checked against measurements. In 356 oxide cells both constants were a median 2% above those of a method in VASP, whose static constant erred by about 25% against measured oxides. That one was 1.6 to 1.8 times too high for five of nine films with much La or Zr, and only 0.4 to 0.6 of the four highest measured constants, those of Nb₂O₅, SrTa₂O₆, LaLuO₃ and a bismuth borate.", "electronic_dielectric_constant": 3.45, "static_dielectric_constant": 13.3, "mean_born_charges_e": {"Al": 2.86, "Hf": 4.64, "O": -2.11, "Sc": 3.65}}, "run_times": ["r²SCAN+rVV10 relaxation, perturbation theory with a field and Allen–Feldman sums in our DFT code, 6 runs (97 to 102 atoms): 419 to 543 s each on 16 vCPUs (AMD EPYC)."]}